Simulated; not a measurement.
{"formula": "Tl4UPu3Te8", "space_group": "R-3m", "property": "effective masses", "method": {"name": "r²SCAN+rVV10 without spin–orbit coupling or phonons, as the bare bands' conductivity masses, averaged over each edge's carriers at 300 K", "program": "The DFT code and BoltzTraP2 26.3.1", "known_error": "Our tests don't cover masses that fail their checks, or that are from a gap under 0.1 eV."}, "notes": ["Carrier masses, by BoltzTraP2 on the DFT code's bands in r²SCAN+rVV10 without spin–orbit coupling, whose gap is 0.08 eV. They are averaged over the carriers in all of a band edge's valleys at 300 K, with one relaxation time. The figures in these notes are only a guide, and aren't given as values.", "Values are capped at 50 mₑ. A heavier mass is only rough, and the interpolation's noise can make it far too light.", "The calculated cell is nearly 8 copies of a smaller one. That folds the bands, so the next band can be the same one, brought from another wavevector.", "In reality an actinide's 5f bands are much changed by spin–orbit coupling and by correlation, which are left out, so the figures for any edge that is made of them are only a rough guide.", "The remaining notes are on the crystal's structure and ground state.", "A partly filled 5f shell has several states in r²SCAN, and a calculation can end in one that is up to 0.1 eV per atom above the lowest, with another gap and another ranking of the magnetic orders. In our tests, r²SCAN's volumes for metals with moments on uranium, plutonium or americium ran from 6% too small to 15% too large.", "The ground state's moments on uranium and plutonium are the spins alone, without the orbital moments that spin–orbit coupling brings. The real moments on uranium and plutonium, and their order, may be quite different, and in many such metals they vanish.", "r²SCAN+rVV10 can choose the wrong magnetic order, or give one to a crystal that really has none."], "caution": "Some of these results are doubtful; see the notes after them.", "structure": {"cell": {"a": 9.041, "c": 24.111}, "sites": [["Tl", "3a", 0, 0, 0], ["Tl", "9e", 0.5, 0, 0], ["U", "3b", 0, 0, 0.5], ["Pu", "9d", 0.5, 0, 0.5], ["Te", "6c", 0, 0, 0.2395], ["Te", "18h", 0.1662, 0.8338, 0.5732]], "relaxed_in": "r²SCAN+rVV10", "starting_structure": "a calculated one from the Alexandria database"}, "values": {"electron_mass_mₑ": null, "hole_mass_mₑ": null}, "ground_state": {"method": "r²SCAN+rVV10", "program": "dft", "energy_above_hull_meV_per_atom": 0, "magnetic_order": "antiferromagnetic", "kind_of_order_is_decided_in_this_method": false}, "notes_on_the_results": {"notes": ["Electrons: 5.93 mₑ in the ab plane and 570 along c, with a harmonic mean of 8.85. Their density-of-states mass, with all bands and valleys, is 10.5 mₑ. At the edge's own wavevector, the next band of its spin lies 0.05 eV higher. Among the states within 0.1 eV of the edge, that vertical distance falls to about 0.01 eV.", "Holes: 1.08 mₑ in the ab plane and 900 along c, with a harmonic mean of 1.62. Their density-of-states mass, with all bands and valleys, is 2.82 mₑ. Two bands of one spin meet at the edge, to within 5 meV.", "With a gap under 0.1 eV the masses are unsure, since a slight error in the levels could close it, or change a light mass greatly.", "The remaining notes are on the crystal's structure and ground state.", "The magnetic order is undecided, since the lowest states are too close to rank with confidence.", "In r²SCAN+rVV10, a gap as narrow as this crystal's is often half the real one, or less."]}, "run_times": {"this_property": ["r²SCAN+rVV10 single point with band energies, 11 runs (32 atoms, 256 k-points, spin-polarised): from 35 min to 65 min (both of those: bands at 160 k-points) on 32 vCPUs, summing to 9.1 h.", "BoltzTraP2, band interpolation and Boltzmann transport (32 atoms, 18 bands, 278 irreducible k-points): 6 s on 4 vCPUs (AMD EPYC).", "Together these used 292 vCPU-hours."]}}